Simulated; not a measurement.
{"formula": "ZnTe6O13", "space_group": "R-3", "property": "infrared spectrum", "method": {"name": "r²SCAN, from the harmonic vibrations at Γ and the Born charges", "program": "dft", "known_error": "In our tests of r²SCAN on 200 measured infrared and Raman lines of 41 crystals, half of the frequencies were within 1.6% and nine in ten within 7%, soft ones worst, but no intensity was compared with a measurement."}, "notes": ["By symmetry, the optical modes are 20Ag + 20Eg, seen in Raman spectra alone; and 19Au + 19Eu, seen in infrared spectra alone.", "Only a few kinds of bond are examined in naming a mode's motion, so it may also stretch others.", "The lines are at their harmonic, transverse frequencies. Stability away from Γ wasn't calculated. Intensities are areas, averaged over directions and for a mole of the formula as it's written. A relative one has the largest as 100, and is null where symmetry forbids the line. Brackets give the direction of the field that is absorbed. Only the main shares of the kinetic energy are given.", "The values leave out spin–orbit coupling.", "The remaining notes are on the crystal's structure and ground state.", "The gap in r²SCAN is typically 20 to 30% too narrow, by our tests."], "caution": "Some of these results are doubtful; see the notes after them.", "values": {"infrared_active_lines": 38, "strongest_line_cm-1": 303, "its_intensity_km_per_mol": 2921, "total_intensity_km_per_mol": 19986, "highest_polar_longitudinal_frequency_cm-1": 789, "lines": [{"frequency_cm-1": 52, "symmetry": "Eg", "relative_intensity": null, "raman_active": true, "kinetic_energy": "Te 87%"}, {"frequency_cm-1": 56, "symmetry": "Eu (⊥ c)", "relative_intensity": 3, "raman_active": false, "kinetic_energy": "Te 86%"}, {"frequency_cm-1": 71, "symmetry": "Eg", "relative_intensity": null, "raman_active": true, "kinetic_energy": "Te 89%"}, {"frequency_cm-1": 74, "symmetry": "Au (∥ c)", "relative_intensity": 0, "raman_active": false, "kinetic_energy": "Te 83%, O 17%"}, {"frequency_cm-1": 80, "symmetry": "Eu (⊥ c)", "relative_intensity": 19, "raman_active": false, "kinetic_energy": "Te 78%, O 22%"}, {"frequency_cm-1": 84, "symmetry": "Eu (⊥ c)", "relative_intensity": 2, "raman_active": false, "kinetic_energy": "Te 66%, O 30%"}, {"frequency_cm-1": 85, "symmetry": "Ag", "relative_intensity": null, "raman_active": true, "kinetic_energy": "Te 87%"}, {"frequency_cm-1": 87, "symmetry": "Au (∥ c)", "relative_intensity": 0, "raman_active": false, "kinetic_energy": "Te 65%, O 35%"}, {"frequency_cm-1": 96, "symmetry": "Ag", "relative_intensity": null, "raman_active": true, "kinetic_energy": "Te 38%, O 31%, Zn 31%"}, {"frequency_cm-1": 99, "symmetry": "Au (∥ c)", "relative_intensity": 3, "raman_active": false, "kinetic_energy": "Te 79%, O 21%"}, {"frequency_cm-1": 113, "symmetry": "Eu (⊥ c)", "relative_intensity": 4, "raman_active": false, "kinetic_energy": "Te 58%, Zn 21%, O 21%"}, {"frequency_cm-1": 116, "symmetry": "Eg", "relative_intensity": null, "raman_active": true, "kinetic_energy": "Zn 44%, O 29%, Te 26%"}, {"frequency_cm-1": 118, "symmetry": "Ag", "relative_intensity": null, "raman_active": true, "kinetic_energy": "O 45%, Te 37%, Zn 19%"}, {"frequency_cm-1": 132, "symmetry": "Eu (⊥ c)", "relative_intensity": 17, "raman_active": false, "kinetic_energy": "Te 45%, O 34%, Zn 21%"}, {"frequency_cm-1": 134, "symmetry": "Au (∥ c)", "relative_intensity": 5, "raman_active": false, "kinetic_energy": "Zn 81%"}, {"frequency_cm-1": 136, "symmetry": "Eg", "relative_intensity": null, "raman_active": true, "kinetic_energy": "Te 56%, O 33%"}, {"frequency_cm-1": 145, "symmetry": "Ag", "relative_intensity": null, "raman_active": true, "kinetic_energy": "O 51%, Te 46%"}, {"frequency_cm-1": 152, "symmetry": "Eg", "relative_intensity": null, "raman_active": true, "kinetic_energy": "Te 69%, O 28%"}, {"frequency_cm-1": 153, "symmetry": "Ag", "relative_intensity": null, "raman_active": true, "kinetic_energy": "Te 49%, Zn 27%, O 24%"}, {"frequency_cm-1": 162, "symmetry": "Au (∥ c)", "relative_intensity": 2, "raman_active": false, "kinetic_energy": "Te 69%, O 28%"}, {"frequency_cm-1": 163, "symmetry": "Eg", "relative_intensity": null, "raman_active": true, "kinetic_energy": "O 44%, Te 40%, Zn 16%"}, {"frequency_cm-1": 165, "symmetry": "Ag", "relative_intensity": null, "raman_active": true, "kinetic_energy": "Te 73%, O 26%"}, {"frequency_cm-1": 166, "symmetry": "Eu (⊥ c)", "relative_intensity": 23, "raman_active": false, "kinetic_energy": "O 69%, Te 31%"}, {"frequency_cm-1": 175, "symmetry": "Eg", "relative_intensity": null, "raman_active": true, "kinetic_energy": "O 68%, Te 30%"}, {"frequency_cm-1": 185, "symmetry": "Eu (⊥ c)", "relative_intensity": 18, "raman_active": false, "kinetic_energy": "Te 46%, Zn 33%, O 21%"}, {"frequency_cm-1": 193, "symmetry": "Au (∥ c)", "relative_intensity": 2, "raman_active": false, "kinetic_energy": "O 71%, Te 28%"}, {"frequency_cm-1": 202, "symmetry": "Eg", "relative_intensity": null, "raman_active": true, "kinetic_energy": "Te 52%, O 46%"}, {"frequency_cm-1": 207, "symmetry": "Ag", "relative_intensity": null, "raman_active": true, "kinetic_energy": "Te 72%, O 28%"}, {"frequency_cm-1": 210, "symmetry": "Au (∥ c)", "relative_intensity": 0, "raman_active": false, "kinetic_energy": "O 66%, Te 31%"}, {"frequency_cm-1": 214, "symmetry": "Eu (⊥ c)", "relative_intensity": 13, "raman_active": false, "kinetic_energy": "O 86%"}, {"frequency_cm-1": 222, "symmetry": "Eg", "relative_intensity": null, "raman_active": true, "kinetic_energy": "Te 58%, O 31%"}, {"frequency_cm-1": 232, "symmetry": "Ag", "relative_intensity": null, "raman_active": true, "kinetic_energy": "Te 69%, O 18%"}, {"frequency_cm-1": 232, "symmetry": "Eu (⊥ c)", "relative_intensity": 94, "raman_active": false, "kinetic_energy": "O 87%", "motion": "stretches Te–O"}, {"frequency_cm-1": 234, "symmetry": "Au (∥ c)", "relative_intensity": 4, "raman_active": false, "kinetic_energy": "O 62%, Te 38%"}, {"frequency_cm-1": 244, "symmetry": "Ag", "relative_intensity": null, "raman_active": true, "kinetic_energy": "O 97%"}, {"frequency_cm-1": 253, "symmetry": "Au (∥ c)", "relative_intensity": 5, "raman_active": false, "kinetic_energy": "O 85%, Te 15%"}, {"frequency_cm-1": 256, "symmetry": "Eg", "relative_intensity": null, "raman_active": true, "kinetic_energy": "O 88%"}, {"frequency_cm-1": 269, "symmetry": "Eu (⊥ c)", "relative_intensity": 29, "raman_active": false, "kinetic_energy": "O 86%"}, {"frequency_cm-1": 270, "symmetry": "Au (∥ c)", "relative_intensity": 0, "raman_active": false, "kinetic_energy": "O 72%, Te 25%"}, {"frequency_cm-1": 271, "symmetry": "Ag", "relative_intensity": null, "raman_active": true, "kinetic_energy": "O 84%, Te 16%"}, {"frequency_cm-1": 283, "symmetry": "Au (∥ c)", "relative_intensity": 0, "raman_active": false, "kinetic_energy": "O 76%, Te 24%"}, {"frequency_cm-1": 286, "symmetry": "Ag", "relative_intensity": null, "raman_active": true, "kinetic_energy": "O 74%, Te 23%"}, {"frequency_cm-1": 294, "symmetry": "Eg", "relative_intensity": null, "raman_active": true, "kinetic_energy": "O 84%"}, {"frequency_cm-1": 303, "symmetry": "Eu (⊥ c)", "relative_intensity": 100, "raman_active": false, "kinetic_energy": "O 84%, Te 16%"}, {"frequency_cm-1": 311, "symmetry": "Ag", "relative_intensity": null, "raman_active": true, "kinetic_energy": "O 57%, Te 42%"}, {"frequency_cm-1": 313, "symmetry": "Eg", "relative_intensity": null, "raman_active": true, "kinetic_energy": "O 83%, Te 16%", "motion": "stretches Te–O"}, {"frequency_cm-1": 334, "symmetry": "Eu (⊥ c)", "relative_intensity": 4, "raman_active": false, "kinetic_energy": "O 78%, Te 22%"}, {"frequency_cm-1": 354, "symmetry": "Eu (⊥ c)", "relative_intensity": 29, "raman_active": false, "kinetic_energy": "O 95%"}, {"frequency_cm-1": 355, "symmetry": "Eg", "relative_intensity": null, "raman_active": true, "kinetic_energy": "O 82%, Te 16%"}, {"frequency_cm-1": 357, "symmetry": "Au (∥ c)", "relative_intensity": 8, "raman_active": false, "kinetic_energy": "O 92%"}, {"frequency_cm-1": 366, "symmetry": "Ag", "relative_intensity": null, "raman_active": true, "kinetic_energy": "O 90%"}, {"frequency_cm-1": 369, "symmetry": "Au (∥ c)", "relative_intensity": 3, "raman_active": false, "kinetic_energy": "O 94%"}, {"frequency_cm-1": 379, "symmetry": "Eu (⊥ c)", "relative_intensity": 0, "raman_active": false, "kinetic_energy": "O 95%"}, {"frequency_cm-1": 396, "symmetry": "Eg", "relative_intensity": null, "raman_active": true, "kinetic_energy": "O 97%"}, {"frequency_cm-1": 403, "symmetry": "Ag", "relative_intensity": null, "raman_active": true, "kinetic_energy": "O 91%"}, {"frequency_cm-1": 426, "symmetry": "Eg", "relative_intensity": null, "raman_active": true, "kinetic_energy": "O 94%", "motion": "stretches Te–O"}, {"frequency_cm-1": 450, "symmetry": "Au (∥ c)", "relative_intensity": 0, "raman_active": false, "kinetic_energy": "O 95%"}, {"frequency_cm-1": 460, "symmetry": "Ag", "relative_intensity": null, "raman_active": true, "kinetic_energy": "O 98%"}, {"frequency_cm-1": 477, "symmetry": "Eu (⊥ c)", "relative_intensity": 1, "raman_active": false, "kinetic_energy": "O 96%", "motion": "stretches Te–O"}, {"frequency_cm-1": 488, "symmetry": "Au (∥ c)", "relative_intensity": 4, "raman_active": false, "kinetic_energy": "O 92%", "motion": "stretches Te–O"}, {"frequency_cm-1": 495, "symmetry": "Ag", "relative_intensity": null, "raman_active": true, "kinetic_energy": "O 99%", "motion": "stretches Te–O"}, {"frequency_cm-1": 502, "symmetry": "Eg", "relative_intensity": null, "raman_active": true, "kinetic_energy": "O 97%", "motion": "stretches Te–O"}, {"frequency_cm-1": 559, "symmetry": "Au (∥ c)", "relative_intensity": 60, "raman_active": false, "kinetic_energy": "O 92%", "motion": "stretches Te–O"}, {"frequency_cm-1": 575, "symmetry": "Ag", "relative_intensity": null, "raman_active": true, "kinetic_energy": "O 95%", "motion": "stretches Te–O"}, {"frequency_cm-1": 577, "symmetry": "Eu (⊥ c)", "relative_intensity": 86, "raman_active": false, "kinetic_energy": "O 91%", "motion": "stretches Te–O"}, {"frequency_cm-1": 600, "symmetry": "Au (∥ c)", "relative_intensity": 53, "raman_active": false, "kinetic_energy": "O 92%", "motion": "stretches Te–O"}, {"frequency_cm-1": 619, "symmetry": "Eg", "relative_intensity": null, "raman_active": true, "kinetic_energy": "O 93%", "motion": "stretches Te–O"}, {"frequency_cm-1": 639, "symmetry": "Eu (⊥ c)", "relative_intensity": 28, "raman_active": false, "kinetic_energy": "O 93%", "motion": "stretches Te–O"}, {"frequency_cm-1": 641, "symmetry": "Ag", "relative_intensity": null, "raman_active": true, "kinetic_energy": "O 94%", "motion": "stretches Te–O"}, {"frequency_cm-1": 660, "symmetry": "Eg", "relative_intensity": null, "raman_active": true, "kinetic_energy": "O 95%", "motion": "stretches Te–O"}, {"frequency_cm-1": 701, "symmetry": "Eu (⊥ c)", "relative_intensity": 45, "raman_active": false, "kinetic_energy": "O 91%", "motion": "stretches Te–O"}, {"frequency_cm-1": 708, "symmetry": "Eg", "relative_intensity": null, "raman_active": true, "kinetic_energy": "O 93%", "motion": "stretches Te–O"}, {"frequency_cm-1": 712, "symmetry": "Ag", "relative_intensity": null, "raman_active": true, "kinetic_energy": "O 93%", "motion": "stretches Te–O"}, {"frequency_cm-1": 729, "symmetry": "Au (∥ c)", "relative_intensity": 2, "raman_active": false, "kinetic_energy": "O 92%", "motion": "stretches Te–O"}, {"frequency_cm-1": 756, "symmetry": "Ag", "relative_intensity": null, "raman_active": true, "kinetic_energy": "O 93%", "motion": "stretches Te–O"}, {"frequency_cm-1": 765, "symmetry": "Eg", "relative_intensity": null, "raman_active": true, "kinetic_energy": "O 93%", "motion": "stretches Te–O"}, {"frequency_cm-1": 768, "symmetry": "Au (∥ c)", "relative_intensity": 13, "raman_active": false, "kinetic_energy": "O 91%", "motion": "stretches Te–O"}, {"frequency_cm-1": 781, "symmetry": "Eu (⊥ c)", "relative_intensity": 3, "raman_active": false, "kinetic_energy": "O 92%", "motion": "stretches Te–O"}]}, "structure": {"cell": {"a": 10.197, "c": 19.157}, "sites": [["Zn", "6c", 0, 0, 0.2419], ["Te", "18f", 0.0624, 0.2329, 0.9088], ["Te", "18f", 0.0826, 0.2377, 0.4041], ["O", "6c", 0, 0, 0.4124], ["O", "18f", -0.0009, 0.7478, 0.4476], ["O", "18f", 0.0521, 0.1946, 0.813], ["O", "18f", 0.0548, 0.183, 0.0704], ["O", "18f", 0.0894, 0.8854, 0.3072]], "relaxed_in": "r²SCAN", "starting_structure": "a measured one from the Crystallography Open Database"}, "ground_state": {"method": "r²SCAN", "program": "dft", "energy_above_hull_meV_per_atom": 8, "magnetic_order": "none"}, "notes_on_the_results": {"notes": ["The second strongest line, at 232 cm⁻¹, is 94% as strong as the strongest, so a small error could make them change places.", "The Born charges, as means over directions and each element's atoms, are 2.73 for Zn, 4.55 for Te and −2.31 for O. A line's dipole needn't follow from the mean Born charges, since their principal values run from 2.54 to 6.39 for Te and from −4.55 to −0.91 for O."]}, "run_times": {"this_property": ["r²SCAN DFPT Γ-point phonons, permittivity and Born charges with their ground state (40 atoms, 3×3×3 k-mesh, further k-points of its own for the field's response): 2.7 min on 16 vCPUs (AMD EPYC)."]}}